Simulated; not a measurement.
{"formula": "Ga2O3", "crystal": "α-Ga2O3", "space_group": "R-3c", "property": "how much a point defect lowers the lattice thermal conductivity", "of": {"defect": "Al between the atoms", "charge": 3, "unpaired_electrons": 0, "masses_amu": {"Al": 27.0}, "1e20_per_cm3_as_percent_of_the_atoms": 0.097}, "series": ["Defects between the atoms in α-Ga2O3, at a charge of +3, as scatterers of heat", "Al between the atoms in α-Ga2O3, at each charge, as a scatterer of heat", "Al between the atoms in different crystals, at a charge of +3, as a scatterer of heat"], "method": {"programs": "VASP 6.6.1 for the forces, phono3py 4.13 for three-phonon scattering and the Boltzmann equation, FourPhonon 1.3 for four-phonon scattering, and our own scripts for the sum over the three lowest branches, isotope scattering (by Tamura's formula), relaxations, force constants and T-matrix", "steps": ["The defect's spin and starting structure were taken from a separate search of ours in VASP, among several structures. By that search's energies in r²SCAN, set against HSE06's band edges, this is its stable charge for Fermi levels from 0 to 4.48 eV above the valence-band top, in a gap of 4.64 eV.", "It was relaxed in r²SCAN in supercells of 80 and 160 sites, and from r²SCAN's structure in HSE06 and in PBEsol in 80, each at that method's own lattice constants, in a uniform background charge. Its distances and stretching constants are given for the large supercell in r²SCAN, and for the small one in the other two.", "In each of those, force constants were calculated for the guest and its first neighbours, and for any far-moved or spin-bearing atoms and their neighbours, by moves of ±0.02 Å, with symmetry used for equivalent atoms. In r²SCAN's small supercell that was done for the nearest 21 atoms, out to about the second neighbours, and every method takes the outer ones' part from there. HSE06 and PBEsol take the change from the small supercell to the large one from r²SCAN. Further out, to about 8 Å, the change in the force constants comes from the defect's strain and the pure crystal's third-order constants.", "Each phonon's rate of scattering is the T-matrix's, which holds to all orders for one defect in an endless crystal (after Mingo and others, 2010). It's averaged over the defect's orientations, multiplied by the concentration, and added to the phonon's other rates. A rate that is given for a frequency is a weighted mean over the phonons within about 12% of it, each scaled to it as the fourth power (or within about 20% and as the square, for the pure crystal's). So near a sharp resonance it can be far from the rate at that very frequency. Mass and bonds interfere, so their separate parts don't add up to the whole. A resonance here is a frequency at which one scattering channel's phase shift rises through an odd multiple of π/2, where that channel scatters as strongly as it can. It may be sharp or very broad, and is counted only if the shift goes on by at least 0.1π before it falls back. The shifts are found with the crystal's spectrum smoothed over about 0.2% of its highest frequency, so a resonance that needs a sharper feature of that spectrum, such as a flat band's edge, isn't counted. In 200 tests on coarser grids of frequencies and wavevectors, 96% gave the same result within 3%. In the others the lowest resonance moved by up to 60%, or was found on only one grid.", "The pure crystal was relaxed in each method, at 0 K and with no thermal expansion. HSE06's was relaxed in r²SCAN with the hybrid's change in the forces and stress added, as found in a supercell of 80 atoms.", "Its harmonic force constants come from moving each atom by ±0.02 Å, in r²SCAN in a supercell of 160 atoms. HSE06's and PBEsol's are those, plus the method's own difference from r²SCAN in 80 atoms. Each supercell has one k-point, away from Γ, and a cutoff of 420 eV. The dipoles' long-range part has VASP's Born charges in PBEsol, and the electronic permittivity in r²SCAN from our DFT code. It's multiplied by 1.05 in HSE06 and 0.90 in PBEsol, as fitted to their distant force constants.", "Its third- and fourth-order constants were fitted to the forces in small, randomly shaken supercells, in r²SCAN and in PBEsol. HSE06 has no fit of its own. It takes r²SCAN's, with the third order multiplied by 0.96, the ratio of the two methods' cubic forces in one shaken supercell.", "The conductivity is the lattice's alone, with three-phonon, four-phonon and natural isotope scattering, and is a mean over directions unless one is named. Relaxation times were summed over a mesh of 2,535 wavevectors, except in the three lowest branches, which our own script summed over 6,000 distinct ones that crowd towards Γ. There the three- and four-phonon rates are interpolated, with the three-phonon ones near Γ calculated on meshes two and four times as fine. For longer waves than were calculated, both are taken to fall as the square of the frequency. What the full solution of the Boltzmann equation adds to the relaxation times' result was taken from a mesh of 441 wavevectors, and the tunnelling between branches was added."], "known_error": "This method missed our pass mark against measurements at 300 K. For 11 impurities that give few free carriers, r²SCAN's added thermal resistivity is typically off by a factor of 1.6, either way, where the mark was 1.5. The worst three are off by 2.5 to 3, and the conductivity itself typically by 22%. Of 21 pairs of their samples that differ clearly, 15 are in the right order. A twelfth impurity gave no result. No oxide or interstitial is in that check. It's much worse for dopants that give free carriers. For five in Si, 3C-SiC and GaN, the measured added resistivity is typically four times r²SCAN's, and can be far more, probably because the carriers' own scattering is left out. So these values aren't those of a crystal with that many free carriers. The change in the force constants is cut off beyond the nearest atoms, in every method alike. Against r²SCAN's own forces for a frozen sound wave, on ten dopants, that put the bonds' part of the scattering off by about 10% in the middle of the acoustic band, and by a typical factor of 1.5 (2.7 at worst) at the lowest frequencies tested, either way. Against published calculations of 12 defects, r²SCAN's added resistivity is within 40% for nine. For three shallow dopants it's about two to four times smaller than theirs, which we haven't explained."}, "results": {"r²SCAN": {"mean_conductivity_at_300_K_without_free_carriers_W_per_m_K": {"pure": 16.2, "1e17 per cm³": 16.2, "1e18 per cm³": 16.1, "1e19 per cm³": 15.5, "1e20 per cm³": 12.0, "1e21 per cm³": 6.07}, "defects_per_cm3_that_lower_it_by": {"a tenth": 2.6e+19, "half": 4.3e+20}, "with_1e20_defects_per_cm3": {"fall_at_300_K_percent": 26, "added_thermal_resistivity_at_300_K_m_K_per_kW": 22, "conductivity_at_300_K_with_part_of_the_scattering_W_per_m_K": {"the change of the bonds alone, as if the guest had no mass": 12.0}, "other_conductivities_W_per_m_K": {"across c, at 300 K": {"pure": 16.4, "with_defects": 12.2}, "along c, at 300 K": {"pure": 15.7, "with_defects": 11.5}, "at 200 K": {"pure": 28.0, "with_defects": 17.6}, "at 400 K": {"pure": 11.6, "with_defects": 9.27}, "at 600 K": {"pure": 7.45, "with_defects": 6.49}, "with boundaries that limit free paths to 20 nm, at 300 K": {"pure": 5.98, "with_defects": 4.79}, "with boundaries that limit free paths to 100 nm, at 300 K": {"pure": 9.24, "with_defects": 6.77}, "with boundaries that limit free paths to 1000 nm, at 300 K": {"pure": 13.1, "with_defects": 9.31}}, "below_which_half_of_the_heat_is_carried_by_relaxation_times_at_300_K": {"frequency_THz": {"pure": 2.6}, "free_path_nm": {"pure": 65}}, "mean_scattering_rates_of_phonons_at_300_K_per_ns": {"1.5 THz": {"by_the_defects": 9.8, "by_their_bonds_alone": 9.8, "in_the_pure_crystal": 40}, "2 THz": {"by_the_defects": 36, "by_their_bonds_alone": 35, "in_the_pure_crystal": 70}, "3 THz": {"by_the_defects": 270, "by_their_bonds_alone": 260, "in_the_pure_crystal": 180}, "4 THz": {"by_the_defects": 190, "by_their_bonds_alone": 190, "in_the_pure_crystal": 370}, "6 THz": {"by_the_defects": 170, "by_their_bonds_alone": 160, "in_the_pure_crystal": 420}, "8 THz": {"by_the_defects": 230, "by_their_bonds_alone": 230, "in_the_pure_crystal": 850}}}, "lowest_resonance": {"frequency_THz": 3.2}, "the_guest's_neighbours": [{"to": "6 O", "distance_Å": 1.89, "stretching_constant_eV_per_Å2": 4.9}, {"to": "2 Ga", "distance_Å": 2.4, "stretching_constant_eV_per_Å2": 10.0}], "principal_stiffnesses_against_moving_that_atom_alone_eV_per_Å2": {"Al": [19.5, 19.5, 33.2]}}, "HSE06": {"mean_conductivity_at_300_K_without_free_carriers_W_per_m_K": {"pure": 14.6, "1e17 per cm³": 14.6, "1e18 per cm³": 14.5, "1e19 per cm³": 13.9, "1e20 per cm³": 10.8, "1e21 per cm³": 5.55}, "defects_per_cm3_that_lower_it_by": {"a tenth": 2.6e+19, "half": 4.5e+20}, "with_1e20_defects_per_cm3": {"fall_at_300_K_percent": 26, "added_thermal_resistivity_at_300_K_m_K_per_kW": 24, "conductivity_at_300_K_with_part_of_the_scattering_W_per_m_K": {"the change of the bonds alone, as if the guest had no mass": 10.8}, "other_conductivities_W_per_m_K": {"across c, at 300 K": {"pure": 14.7, "with_defects": 11.0}, "along c, at 300 K": {"pure": 14.4, "with_defects": 10.6}, "at 200 K": {"pure": 24.8, "with_defects": 15.7}, "at 400 K": {"pure": 10.4, "with_defects": 8.42}, "at 600 K": {"pure": 6.83, "with_defects": 5.96}, "with boundaries that limit free paths to 20 nm, at 300 K": {"pure": 5.68, "with_defects": 4.61}, "with boundaries that limit free paths to 100 nm, at 300 K": {"pure": 8.57, "with_defects": 6.35}, "with boundaries that limit free paths to 1000 nm, at 300 K": {"pure": 11.9, "with_defects": 8.53}}, "below_which_half_of_the_heat_is_carried_by_relaxation_times_at_300_K": {"frequency_THz": {"pure": 2.6}, "free_path_nm": {"pure": 58}}, "mean_scattering_rates_of_phonons_at_300_K_per_ns": {"1.5 THz": {"by_the_defects": 13, "by_their_bonds_alone": 13, "in_the_pure_crystal": 47}, "2 THz": {"by_the_defects": 46, "by_their_bonds_alone": 46, "in_the_pure_crystal": 82}, "3 THz": {"by_the_defects": 300, "by_their_bonds_alone": 290, "in_the_pure_crystal": 220}, "4 THz": {"by_the_defects": 180, "by_their_bonds_alone": 180, "in_the_pure_crystal": 420}, "6 THz": {"by_the_defects": 170, "by_their_bonds_alone": 160, "in_the_pure_crystal": 470}, "8 THz": {"by_the_defects": 230, "by_their_bonds_alone": 230, "in_the_pure_crystal": 980}}}, "lowest_resonance": {"frequency_THz": 3.1}, "the_guest's_neighbours": [{"to": "6 O", "distance_Å": 1.89, "stretching_constant_eV_per_Å2": 4.5}, {"to": "2 Ga", "distance_Å": 2.41, "stretching_constant_eV_per_Å2": 9.9}], "principal_stiffnesses_against_moving_that_atom_alone_eV_per_Å2": {"Al": [19.7, 19.7, 33.5]}}, "PBEsol": {"mean_conductivity_at_300_K_without_free_carriers_W_per_m_K": {"pure": 15.1, "1e17 per cm³": 15.1, "1e18 per cm³": 15.0, "1e19 per cm³": 14.4, "1e20 per cm³": 11.2, "1e21 per cm³": 5.68}, "defects_per_cm3_that_lower_it_by": {"a tenth": 2.6e+19, "half": 4.3e+20}, "with_1e20_defects_per_cm3": {"fall_at_300_K_percent": 26, "added_thermal_resistivity_at_300_K_m_K_per_kW": 23, "conductivity_at_300_K_with_part_of_the_scattering_W_per_m_K": {"the change of the bonds alone, as if the guest had no mass": 11.2}, "other_conductivities_W_per_m_K": {"across c, at 300 K": {"pure": 15.4, "with_defects": 11.5}, "along c, at 300 K": {"pure": 14.4, "with_defects": 10.5}, "at 200 K": {"pure": 26.0, "with_defects": 16.4}, "at 400 K": {"pure": 10.8, "with_defects": 8.65}, "at 600 K": {"pure": 6.99, "with_defects": 6.08}, "with boundaries that limit free paths to 20 nm, at 300 K": {"pure": 5.72, "with_defects": 4.6}, "with boundaries that limit free paths to 100 nm, at 300 K": {"pure": 8.75, "with_defects": 6.44}, "with boundaries that limit free paths to 1000 nm, at 300 K": {"pure": 12.3, "with_defects": 8.77}}, "below_which_half_of_the_heat_is_carried_by_relaxation_times_at_300_K": {"frequency_THz": {"pure": 2.5}, "free_path_nm": {"pure": 62}}, "mean_scattering_rates_of_phonons_at_300_K_per_ns": {"1.5 THz": {"by_the_defects": 12, "by_their_bonds_alone": 12, "in_the_pure_crystal": 43}, "2 THz": {"by_the_defects": 43, "by_their_bonds_alone": 43, "in_the_pure_crystal": 75}, "3 THz": {"by_the_defects": 280, "by_their_bonds_alone": 270, "in_the_pure_crystal": 200}, "4 THz": {"by_the_defects": 160, "by_their_bonds_alone": 160, "in_the_pure_crystal": 380}, "6 THz": {"by_the_defects": 180, "by_their_bonds_alone": 180, "in_the_pure_crystal": 420}, "8 THz": {"by_the_defects": 220, "by_their_bonds_alone": 220, "in_the_pure_crystal": 940}}}, "lowest_resonance": {"frequency_THz": 3.1}, "the_guest's_neighbours": [{"to": "6 O", "distance_Å": 1.91, "stretching_constant_eV_per_Å2": 4.5}, {"to": "2 Ga", "distance_Å": 2.42, "stretching_constant_eV_per_Å2": 9.3}], "principal_stiffnesses_against_moving_that_atom_alone_eV_per_Å2": {"Al": [18.3, 18.3, 31.2]}}}, "agreement": "At 300 K, 1e20 of these defects per cm³ lower the mean conductivity by 26% in r²SCAN, 26% in HSE06 and 26% in PBEsol. So the methods agree closely on the added resistivity, whose largest value is 1.09 times the smallest. The lowest resonance is at 3.2 THz in r²SCAN, 3.1 THz in HSE06 and 3.1 THz in PBEsol.", "structure": {"host": {"cell_in_Å": {"r²SCAN": {"a": 4.996, "c": 13.465}, "HSE06": {"a": 4.986, "c": 13.454}, "PBEsol": {"a": 5.004, "c": 13.452}}, "sites_in_r²SCAN": [["Ga", "12c", 0.0, 0.0, 0.1448], ["O", "18e", 0.3033, 0.0, 0.25]], "starting_structure": "a measured one from the Crystallography Open Database"}, "the_guest's_place_in_r²SCAN_as_fractions_of_the_cell": [0.667, 0.333, 0.333], "nearby_atoms_in_r²SCAN_in_Å_from_the_guest_with_x_along_a_and_y_in_the_plane_of_a_and_b": [["Al", 0.0, 0.0, 0.0], ["O", 1.55, -0.03, -1.08], ["O", 0.8, 1.33, 1.08], ["O", -1.55, 0.03, 1.08], ["O", 0.75, -1.36, 1.08], ["O", -0.8, -1.33, -1.08], ["O", -0.75, 1.36, -1.08], ["Ga", 0.0, 0.0, 2.4], ["Ga", 0.0, 0.0, -2.4], ["Ga", -0.02, 2.94, 0.32], ["Ga", 2.56, -1.46, 0.32], ["Ga", -2.56, 1.46, -0.32], ["Ga", 0.02, -2.94, -0.32], ["Ga", -2.54, -1.49, 0.32], ["Ga", 2.54, 1.49, -0.32]]}, "notes": {"on all the methods": ["These values are for this defect alone, spread at random, with no clusters or precipitates. The higher concentrations may be far more than the crystal can dissolve.", "A charged defect comes with free carriers or with other defects that balance its charge, and their own scattering is left out, as is any heat that carriers conduct. For a shallow dopant, the free carriers can scatter more than the dopant does.", "The charge's pull on the ions is included only within the supercell. In 16 tests in r²SCAN, carrying it on to 11 Å by Coulomb's law typically raised the added resistivity by about 10% (from −4 to +21%), so it's probably a little low here, unless other charges screen that pull. The rates at the lowest frequencies typically rose by half, and at most nearly threefold, while some others fell. In 56 more tests it moved the lowest resonance by over 10% in about a tenth, and at most by a factor of two.", "Spin–orbit coupling is left out.", "In r²SCAN, the added resistivity at 1e20 per cm³ changes by 1.5% without the finest mesh of wavevectors, by relaxation times, and by 4.4% if the second neighbours' own force constants come from the strain alone.", "One of the pure crystal's shear moduli can be found from its long waves in two ways, which elasticity requires to agree. As speeds of sound, they differ by 13% in r²SCAN, probably from errors in the supercell's most distant force constants. ", "The pure crystal's own force constants and scattering rates were calculated once beforehand, in 842 core-hours, which the runs below leave out.", "VASP prints its BRMIX warning once in a charged cell's first, rough run, since that starts from neutral atoms' density. That one is harmless."]}, "run_times": ["r²SCAN relaxation in VASP (81 atoms): 1,122 s on 16 vCPUs (AMD EPYC).", "r²SCAN force constants in VASP, 2 runs (81 atoms): 972 to 2,884 s each on 16 vCPUs (AMD EPYC, Intel Xeon).", "the change in the force constants, and the supercell's stability, 4 runs: 1 to 2 s each on 4 vCPUs (AMD EPYC, Intel Xeon).", "r²SCAN relaxation in VASP, 2 runs (161 atoms): 1,041 to 2,783 s each on 32 vCPUs (AMD EPYC).", "r²SCAN force constants in VASP, 4 runs (161 atoms): 2,488 to 4,567 s each on 32 vCPUs (AMD EPYC, Intel Xeon).", "the T-matrix, and the Boltzmann equation in phono3py, 3 runs: 216 to 298 s each on 16 vCPUs (AMD EPYC, Intel Xeon).", "the scattering's phase shifts, for any resonances, 3 runs: 70 to 90 s each on 16 vCPUs (AMD EPYC, Intel Xeon).", "HSE06 relaxation in VASP (81 atoms): 1,383 s on 32 vCPUs (AMD EPYC).", "HSE06 force constants in VASP, 4 runs (81 atoms): 1,529 to 2,929 s each on 32 vCPUs (AMD EPYC, Intel Xeon).", "PBEsol relaxation in VASP (81 atoms): 387 s on 16 vCPUs (AMD EPYC).", "PBEsol force constants in VASP (81 atoms): 2,142 s on 16 vCPUs (AMD EPYC)."]}